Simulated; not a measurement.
{"formula": "Nb2PdAl3", "space_group": "P6_3/mmc", "property": "orbital make-up of the electronic states", "method": {"name": "r²SCAN, with Löwdin's projections of the states", "program": "our DFT code", "known_error": "In our tests on 61 crystals, our DFT code and VASP agreed within 0.05 eV on a centre and 1 point on a share nine times in ten, but another choice of orbitals often changes a share by 10 to 60% of itself, and typically moves a centre by 0.1 eV, or by 0.3 for an early metal's d and 0.7 for a metal's p."}, "notes": ["Our DFT code projects the states on free atoms' orbitals, made orthogonal by Löwdin's method, and our own script averages over energy, so counts and shares are approximate.", "A shell's centre is the mean energy of the middle 80% of its filled states, over all its element's atoms, and its marks are the means around their 10% and 90% points. Its count includes its share of the bonds, so a formally empty shell has one too.", "Energies are from the Fermi level, and states are counted down to −12 eV, or −17 for Nb 4d and Al 3p. A shell may have gaps between its marks, so its centre is a mean and needn't be a level. Weight in a distant band can pull a mark far out, and the centre too.", "Densities of states are of both spins, and are converged to about 5%, except beside narrow peaks and in dips. Those at the Fermi level are averaged over about 0.1 eV, so beside a steep edge they take in its tail.", "The rest of the states lies in shells that aren't named, such as most elements' outer s, or in no orbital, as between the atoms. Most metals' empty p shells aren't projected on, so their neighbours' counts and shares take in part of that weight."], "values": {"filled_shells": {"Nb 4d": {"electrons_per_atom": 4.3, "centre_eV": -1.74, "lower_mark_eV": -4.8, "upper_mark_eV": -0.5}, "Pd 4d": {"electrons_per_atom": 9.2, "centre_eV": -4.19, "lower_mark_eV": -5.6, "upper_mark_eV": -2.3}, "Al 3p": {"electrons_per_atom": 2.3, "centre_eV": -3.51, "lower_mark_eV": -7.4, "upper_mark_eV": -0.9}}, "states_at_the_fermi_level_per_eV_per_atom": 0.24, "mean_states_per_eV_per_atom_in_ranges_from_the_fermi_level": {"−1.5 to 0 eV": 0.78, "−0.3 to 0 eV": 0.31, "0 to 0.3 eV": 0.32, "0 to 1.5 eV": 0.34}, "shares_at_the_fermi_level_percent": {"Nb 4d": 63, "Al 3p": 21, "Pd 4d": 9, "the rest": 7}, "states_at_the_fermi_level_per_eV_per_atom_of_its_element": {"Nb 4d": 0.45, "Pd 4d": 0.13, "Al 3p": 0.098}}, "structure": {"cell": {"a": 5.213, "c": 7.952}, "sites": [["Nb", "4f", "1/3", "2/3", 0.0724], ["Pd", "2a", 0, 0, 0], ["Al", "6h", 0.8291, 0.6582, 0.25]], "relaxed_in": "r²SCAN", "starting_structure": "a calculated one from the Open Quantum Materials Database"}, "ground_state": {"method": "r²SCAN", "program": "our DFT code", "energy_above_hull_meV_per_atom": 0, "magnetic_order": "none"}, "notes_on_the_results": {"notes": ["Within 1.5 eV of the Fermi level the density of states, per eV and atom and averaged over about 0.1 eV, is highest (1.04) at −0.65 eV. It stays above half of that from −2.23 to −0.28 eV, which reaches beyond those 1.5 eV. Within 1.5 eV of the Fermi level it is lowest (0.22) at +1.15 eV."]}, "run_times": {"this_property": ["Our DFT code, r²SCAN single point with density of states (12 atoms, 320 k-points, 2,025-point k-mesh for the density of states): 12 s on 16 vCPUs (AMD EPYC)."]}}